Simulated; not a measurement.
{"formula": "KSeO3F", "space_group": "P-3m1", "property": "band gap", "method": {"name": "HSE06, without phonons or spin–orbit coupling, but for the values that name the coupling", "program": "dft", "known_error": "In our tests on crystals other than halides to which it gave 4 to 6 eV, HSE06 missed 14 measured band gaps by 0.4 eV on average, nearly always too narrow, and 28 edges of absorption by as much, either way."}, "caution": "The crystal's structure or ground state is in some doubt; see the notes after the results.", "values": {"band_gap_eV": 5.68, "gap_type": "direct", "valence_top_at": "Γ", "conduction_bottom_at": "Γ", "least_direct_gap_eV": 5.68, "band_gap_with_spin_orbit_eV": 5.68}, "structure": {"cell": {"a": 6.037, "c": 7.876}, "sites": [["K", "1a", 0, 0, 0], ["K", "1b", 0, 0, 0.5], ["Se", "2d", "1/3", "2/3", 0.2148], ["O", "6i", 0.1826, 0.8174, 0.2567], ["F", "2d", "1/3", "2/3", 0.991]], "relaxed_in": "r²SCAN", "starting_structure": "a calculated one, made by putting other elements into a structure from the Materials Project or the Crystallography Open Database and relaxing it with the learned potential PET-OMat"}, "ground_state": {"method": "r²SCAN", "program": "dft", "energy_above_hull_meV_per_atom": 22, "band_gap_eV": 4.38, "magnetic_order": "none"}, "notes_on_the_results": {"notes": ["Spin–orbit coupling doesn't change the gap in r²SCAN on this structure, and so is taken not to change HSE06's.", "The remaining notes are on the crystal's structure and ground state.", "The crystal lies 22 meV per atom above another structure of this formula, one built by analogy with a form of KSO₃F, in space group Pnma."]}, "run_times": {"this_property": ["HSE06 single point with band energies (12 atoms, 18 k-points, bands at 2 k-points): 18 s on 16 vCPUs (Intel Xeon).", "r²SCAN+SOC single point with band energies (12 atoms, 36 k-points, with a search for the band edges over many further k-points): 14 s on 16 vCPUs (Intel Xeon).", "Together these used 8.5 vCPU-minutes.", "Of these, the runs added for a study of the band edges with spin–orbit coupling (methods run: r²SCAN+SOC) used 3.7 vCPU-minutes.", "A calculation may also rest on runs that weren't added for it."]}}